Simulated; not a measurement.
{"formula": "LiBH4", "space_group": "Pnma", "property": "quasiparticle band gap", "method": {"name": "G₀W₀ from r²SCAN, without phonons or spin–orbit coupling", "program": "dft", "known_error": "In our tests on 11 crystals to which it gave over 7 eV, G₀W₀ from r²SCAN missed the measured band gap by 0.45 eV on average and by up to 0.9, and was too wide in all five oxides and too narrow in three of four fluorides."}, "notes": ["Excitons absorb light below this gap: by some tens of meV in a covalent semiconductor, by up to several tenths of an eV in an oxide, and by 1 to 4 eV where molecular ions or separate groups, such as NO₂⁻ or VO₄³⁻, hold them.", "The DFT code gives the quasiparticle levels, and our own scripts extrapolate them in plane waves and k-points and interpolate them onto a denser mesh of k-points."], "structure": {"cell": {"a": 7.189, "b": 4.369, "c": 6.548}, "sites": [["Li", "4c", 0.1563, 0.25, 0.1138], ["B", "4c", 0.3105, 0.25, 0.4257], ["H", "4c", 0.4038, 0.25, 0.2695], ["H", "4c", 0.4105, 0.25, 0.5757], ["H", "8d", 0.2099, 0.0258, 0.4243]], "relaxed_in": "r²SCAN", "starting_structure": "a calculated one from the Materials Project"}, "values": {"band_gap_eV": 10.57, "gap_type": "direct", "valence_top_at": "Γ", "conduction_bottom_at": "Γ", "least_direct_gap_eV": 10.57, "numerical_error_eV": 0.06, "quasiparticle_weight_at_valence_top": 0.82, "quasiparticle_weight_at_conduction_bottom": 0.86, "gap_between_the_same_states_in_r²SCAN_eV": 7.61, "gap_between_the_same_states_with_bare_exchange_eV": 15.5}, "ground_state": {"method": "r²SCAN", "program": "dft", "energy_above_hull_meV_per_atom": 0, "band_gap_eV": 7.61, "magnetic_order": "none"}, "notes_on_the_results": {"notes": ["On 32 k-points, with the screening and the empty bands cut off at 100 eV, G₀W₀'s gap is an unconverged 10.29 eV. Extrapolating the mesh, from 16 and 32 points, changes that by −0.01 eV. Extrapolating the basis, by runs with harder PAW files and cutoffs of up to 260 eV on a coarser mesh, and by a remainder that is fitted to higher cutoffs in small cells, changes it by +0.28 eV. The numerical error is about ±0.06 eV, mostly from the basis."]}, "run_times": {"this_property": ["G₀W₀@r²SCAN quasiparticle energies with their ground state, 6 runs (24 atoms): from 7 s (2 k-points, 487 bands, 100 eV screening cutoff) to 79 s (32 k-points, 487 bands, 100 eV screening cutoff) on 4 vCPUs (Intel Xeon), summing to 3.4 min.", "r²SCAN single point with band energies (24 atoms, 48 k-points, bands at 7 k-points): 6 s on 4 vCPUs (Intel Xeon).", "Together these used 14 vCPU-minutes."]}}